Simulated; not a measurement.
{"formula": "CsRbY2S4", "space_group": "P-6m2", "property": "refractive index and optical absorption", "method": {"name": "r²SCAN+rVV10 by independent particles, moved to HSE06's gap, without excitons, local fields, phonons or spin–orbit coupling", "program": "dft", "known_error": "In our tests on 54 crystals with direct gaps over 1.2 eV, it missed the refractive index measured below the gap by 3% on average, while Abbe numbers were about a quarter too high, and absorption near the edge was often only half the measured."}, "notes": ["The onsets share the error of HSE06's gap. In our tests on 150 semiconductors to which it gave 1 to 4 eV, HSE06 missed the measured gap by 0.3 eV on average, and was up to about 1 eV too narrow in ionic ones.", "The remaining notes are on the crystal's structure and ground state.", "The gap in r²SCAN+rVV10 is typically 20 to 30% too narrow, by our tests."], "structure": {"cell": {"a": 4.051, "c": 15.622}, "sites": [["Cs", "1a", 0, 0, 0], ["Rb", "1d", "1/3", "2/3", 0.5], ["Y", "2i", "2/3", "1/3", 0.2566], ["S", "2g", 0, 0, 0.351], ["S", "2h", "1/3", "2/3", 0.1623]], "relaxed_in": "r²SCAN+rVV10", "starting_structure": "a calculated one from the Open Quantum Materials Database"}, "values": {"refractive_index_at_long_wavelengths": 2.15, "electronic_permittivity": 4.61, "refractive_index_at_589_nm": 2.24, "refractive_index_at_589_nm_by_polarisation": {"across c": 2.26, "along c": 2.19}, "birefringence_at_long_wavelengths": 0.058, "birefringence_at_589_nm": 0.072, "abbe_number": 16, "onset_of_direct_absorption_at_1_per_μm_eV": 3.91, "onset_above_band_gap_eV": 0.69, "onset_of_direct_absorption_at_10_per_μm_eV": 4.0, "direct_absorption_at_589_nm_per_μm": 0, "efficiency_of_an_ideal_solar_cell_0.5_μm_thick_by_direct_absorption_percent": 0.1}, "ground_state": {"method": "r²SCAN+rVV10", "program": "dft", "energy_above_hull_meV_per_atom": 0, "magnetic_order": "none"}, "notes_on_the_results": {"notes": ["Every transition is moved up by 0.66 eV, which makes the least direct gap 3.91 eV, as in HSE06. The band gap in HSE06 is 3.22 eV, and without phonons nothing is absorbed between the two.", "The transition across r²SCAN+rVV10's least direct gap, at M, is allowed: its Kane energy 2|p|²/m is 2.66 eV, as a mean over polarisations (2.4 across c and 3.3 along c). That is summed over the 2 transitions within about 0.03 eV of the lowest.", "Up to 11 eV, the mean ε₂, smoothed by 0.1 eV, has peaks of 6.1 at 4.7 eV, 8.3 at 7.0 eV and 7.5 at 7.9 eV."]}, "run_times": {"this_property": ["HSE06 single point (8 atoms, 72 k-points): 14 s on 16 vCPUs (Intel Xeon).", "r²SCAN+rVV10 single point with independent-particle optics (8 atoms, 98 k-points, 83 bands, k·p interpolation between the k-points): 36 s on 4 vCPUs (Intel Xeon).", "r²SCAN+rVV10 single point with independent-particle optics (8 atoms, 98 k-points, 1 k-point for the optics, 28 empty bands): 21 s on 4 vCPUs (Intel Xeon).", "Together these used 7.5 vCPU-minutes."]}}